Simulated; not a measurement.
{"step": "Sc(cyclo[C(CH2)CHCHCHCH])* → Sc* + cyclo[C(CH2)CHCHCHCH]*", "face": "ScSi(010)", "about": "Part of a network of reactions for the thermal atomic layer deposition of ScSi on itself. The slab was cut from the crystal at rev-vdW-DF2's lattice (a = 3.975, b = 9.870, c = 3.658 Å), and is 7.6 Å thick, with its lowest 50% of atoms held and Sc and Si outermost. In rev-vdW-DF2 it had the lowest surface energy of 26 endings of 9 low-index faces that aren't polar, each in its smallest cell, at chemical potentials midway between those of the film's equilibria with its two neighbouring solids. In rev-vdW-DF2's tests of this slab with Cl, CO and an adatom, a finer k-mesh than the energies' moved an energy of adsorption by up to 0.01 eV (0.6%), a wider cell (where the site was the same) by 0.007 eV (0.3%), and more held layers by 0.02 eV (1.1%), where the percentages are of those energies' mean size. Its low work function can bring the program's warning of density in the vacuum, but 7.5 Å more vacuum moved the energies of HN(CH₃)₂, CH₃ and Br by at most 0.001 eV (0.1% of their binding).", "method": "Plane-wave PAW DFT in our DFT code. rev-vdW-DF2 made the structures and vibrations, from starts that learned potentials proposed, and r²SCAN+rVV10, optB88-vdW and RPBE are single points on those structures. optB88-vdW is close kin to rev-vdW-DF2, so their agreement shows little, and RPBE has no dispersion, so it binds large fragments too weakly. A star marks what is adsorbed. Each fragment is alone in its cell on a clean face, where a film that grows is crowded and rough. Energies are electronic, with no zero-point energy unless they say so. The slab is Sc32Si32, with its lowest 32 atoms held, in a cell of 1.16 nm² by 25 Å, with a dipole correction. Its k-mesh is 2×2 shifted for structures and 3×3 for energies, which are extrapolated from a Gaussian smearing of 0.2 eV. Each energy had a search for lower electronic states. rev-vdW-DF2's also tested for a magnet, and the other methods have spin only where it found one. Wavenumbers are with the slab held still, so by the reduced mass the stretch of a bond to one of its atoms is too low, by up to about half where that atom is much the lighter. Reactants and products are each at their lowest found, and apart, from runs that aren't among those timed here. Atoms count as bonded within 1.22 times the sum of their covalent radii plus 0.1 Å, and hollows of different stacking aren't told apart.", "search": "The learned potential PET-MAD began 32 scans, and refined the lowest, which it also tried at 24 other places. Another learned potential climbed from 32 copies of the lowest tops. DFT tried 2 of the lowest paths, and a lower one may exist. Moves between sites and conformers are taken to be faster than the step. One calculator jumped between all these structures, which is the likely cause of any warning on its trajectory's energy.", "known_errors": ["Against 15 barriers of small molecules on Ru, Rh, Ir and NiAl, derived from measurements (three are those of functionals that match molecular beams, one of them RPBE), the mean absolute error was 0.41 eV (46% of the mean size) in rev-vdW-DF2, 0.50 (55%) in r²SCAN+rVV10, 0.35 (39%) in optB88-vdW and 0.16 (18%) in RPBE. On average rev-vdW-DF2 put the 7 from the gas 0.56 eV (77%) too low, the 5 splittings on the surface 0.29 eV (31%) too low and the 3 recombinations 0.28 eV (22%) too high. In rev-vdW-DF2, 29 differences between them of over 0.2 eV (0.87 on average) were 58% off, and 86% had the right sign. So rev-vdW-DF2 missed our pass mark (0.2 eV and 25%, with differences under 50% off and 85% right in sign). RPBE met it. Trends between faces are barely tested. No measured case had a halogen, a precursor or a large ligand, or was on Mo or a silicide.", "In all 26 whole reactions that were checked against tabulated enthalpies (of metal halides, carbonyls and RuO₄), all four methods put the way from the gaseous precursor to the film too far uphill, by a mean 1.6 to 1.9 eV a molecule (47% to 57% of the mean size). Their spread doesn't show this error, and how it's shared among the steps is unknown.", "A random 162 steps were searched again on PET-MAD alone, about three times as hard and from another seed. In rev-vdW-DF2 its top was over 0.1 eV lower (about 14% of a typical barrier) in 24, and that much higher in 11. Only 10 of the lower ones were converged saddles that lead to the products, and those were at most 0.5 eV lower.", "As a test of the program alone, VASP made r²SCAN+rVV10 single points on the same structures for 1099 steps of smaller fragments without spin. Its barriers differed from our DFT code's by a mean 0.004 eV (0.6% of their mean size), and by at most 0.03."], "outcome": "The top is a saddle that was converged on DFT's forces, with a negative curvature along its mode. DFT relaxations from its two sides gave the structures before and after it. Those could stop at 0.05 eV/Å, so either may be a shelf and no true minimum.", "top_above_the_reactants_eV": {"rev-vdW-DF2": 1.56, "r²SCAN+rVV10": 1.81, "optB88-vdW": 1.49, "RPBE": 1.88, "range": "0.39 eV, 23% of their mean size (0.32 eV without RPBE)"}, "reaction_energy_eV": {"rev-vdW-DF2": 1.08, "r²SCAN+rVV10": 1.26, "optB88-vdW": 1.01, "RPBE": 1.17, "range": "0.25 eV, 22% of their mean size (0.25 eV without RPBE)", "signs": "agree"}, "rates": {"about": "By transition-state theory, at kT/h over the highest in free energy of the top and the two sides, with no tunnelling, diffusion or count of equivalent paths. Where two fragments meet, a constant is per site, and is to be multiplied by both coverages. The adsorbate's atoms vibrate harmonically on a rigid slab, with imaginary modes and those under 50 cm⁻¹ raised to that, which understates the entropy of what is loosely bound.", "°C": [200, 300, 400], "forward": {"rev-vdW-DF2_zero_point_change_to_the_top_eV": -0.05, "rev-vdW-DF2_prefactor_over_the_top_at_300_°C_per_s": "4.2e+12", "log10_rate_constant_per_s": {"rev-vdW-DF2": [-3.5, -0.7, 1.3], "r²SCAN+rVV10": [-6.1, -2.8, -0.5], "optB88-vdW": [-2.8, 0.0, 1.9], "RPBE": [-6.9, -3.5, -1.1], "range": [4.1, 3.5, 3.0], "range_without_RPBE": [3.3, 2.8, 2.4]}}, "backward": {"rev-vdW-DF2_zero_point_change_to_the_top_eV": -0.03, "rev-vdW-DF2_prefactor_over_the_top_at_300_°C_per_s": "1.3e+12", "log10_rate_constant_per_s": {"rev-vdW-DF2": [7.2, 8.1, 8.7], "r²SCAN+rVV10": [6.6, 7.6, 8.2], "optB88-vdW": [7.3, 8.1, 8.7], "RPBE": [4.8, 6.1, 7.0], "range": [2.5, 2.0, 1.7], "range_without_RPBE": [0.7, 0.5, 0.5]}}}, "in_rev-vdW-DF2": {"apart": {"Sc(cyclo[C(CH2)CHCHCHCH])*": "Sc to 4 Sc and 1 Si; C to 1 Sc (×2); H to 1 Sc (×2)", "Sc*": "Sc to 4 Sc and 1 Si", "cyclo[C(CH2)CHCHCHCH]*": "C to 1 Sc (×6)"}, "along_the_path": {"before": {"eV_against_the_top_on_the_structures_mesh": -1.13, "parting_Sc1–C6_Å": 2.52, "bonded": "Sc to 4 Sc and 1 Si; C to 2 Sc; C to 1 Sc"}, "top": {"eV_against_the_top_on_the_structures_mesh": 0.0, "parting_Sc1–C6_Å": 3.35, "bonded": "Sc to 2 Sc and 2 Si; C to 1 Sc (×6)"}, "after": {"eV_against_the_top_on_the_structures_mesh": -0.5, "parting_Sc1–C6_Å": 5.21, "bonded": "Sc to 4 Sc and 1 Si; C to 1 Sc (×6)"}}, "at_the_top": {"bonds_to_the_slab_Å": {"Sc1–Sc(s)": [2.86, 2.89], "Sc1–Si(s)": [2.91, 2.98], "C2–Sc(s)": [2.4], "C5–Sc(s)": [2.74], "C6–Sc(s)": [2.62], "C8–Sc(s)": [2.5], "C10–Sc(s)": [2.49], "C12–Sc(s)": [2.56]}, "own_bonds_Å": {"C2–C5": 1.48, "C5–C6": 1.43, "C6–C8": 1.43, "C8–C10": 1.41, "C5–C12": 1.44, "C10–C12": 1.43}, "bader_charge_e": -0.91, "bader_charges_e": {"Sc1": 0.42, "C2": -0.38, "C5": -0.08, "C6": -0.18, "C8": -0.17, "C10": -0.15, "C12": -0.22}, "work_function_eV": {"clean": 2.93, "with_it": 3.37}, "d_band_centre_of_the_bonded_atoms_when_clean_eV": 1.38, "moment_of_the_cell_μB": 1.54, "largest_move_of_a_slab_atom_Å": 0.44, "wavenumbers_cm-1": "29i 71 86 123 126 165 209 226 258 332 369 449 579 618 631 709 718 780 812 839 917 937 979 990 1019 1064 1185 1212 1304 1359 1375 1387 1435 2840 2895 2958 2998 3120 3141", "structure_Å": "Sc1 0.00 0.00 2.00; C2 -2.44 -4.55 2.08; H3 -1.53 -4.64 2.72; H4 -3.07 -5.43 2.35; C5 -3.16 -3.29 2.33; C6 -2.58 -2.03 2.64; H7 -1.52 -1.91 2.87; C8 -3.61 -1.06 2.86; H9 -3.46 -0.02 3.16; C10 -4.85 -1.69 2.64; H11 -5.83 -1.25 2.77; C12 -4.58 -3.05 2.25; H13 -5.32 -3.86 2.29; Si(s) -1.11 -1.25 -0.38; Si(s) 1.29 1.36 -0.31; Sc(s) 1.60 -1.33 -0.01; Sc(s) -1.41 1.46 -0.02; Sc(s) -1.08 -3.99 0.18; Sc(s) -3.80 -1.46 0.40"}}, "run_times": ["a search for a fragment's poses with the learned potential PET-MAD (77 atoms): 844 s on 16 vCPUs (Intel Xeon).", "a search for a step's saddles with the learned potential PET-MAD (77 atoms): 2,322 s on 16 vCPUs (AMD EPYC).", "rev-vdW-DF2 search for a saddle and its ends in our DFT code, with the learned potential PET-MAD choosing the steps, 2 runs (77 atoms): 2,039 to 2,043 s each on 16 vCPUs (AMD EPYC, Intel Xeon).", "rev-vdW-DF2 relaxation of a slab in our DFT code (64 atoms): 66 s on 16 vCPUs (Intel Xeon).", "rev-vdW-DF2 single point on a slab in our DFT code, with a search for lower electronic states, 3 runs (64 to 77 atoms): 26 to 685 s each on 16 vCPUs (AMD EPYC, Intel Xeon).", "r²SCAN+rVV10 single point on a slab in our DFT code, with a search for lower electronic states, 2 runs (64 to 77 atoms): 99 to 1,016 s each on 16 vCPUs (AMD EPYC).", "optB88-vdW single point on a slab in our DFT code, with a search for lower electronic states, 2 runs (64 to 77 atoms): 34 to 298 s each on 16 vCPUs (AMD EPYC, Intel Xeon).", "RPBE single point on a slab in our DFT code, with a search for lower electronic states, 2 runs (64 to 77 atoms): 48 to 318 s each on 16 vCPUs (Intel Xeon).", "searches for saddles and their ends with a learned potential, and not DFT (77 atoms): 40 s on one shared H100.", "rev-vdW-DF2 force constants of an adsorbate by finite differences in our DFT code, 3 runs (77 atoms): 508 to 2,116 s each on 16 vCPUs (AMD EPYC, Intel Xeon)."]}